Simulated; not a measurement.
{"formula": "C6H18Cl3InO3S3", "space_group": "P-1", "property": "band gap", "method": {"name": "HSE06, without phonons or spin–orbit coupling, but for the values that name the coupling", "program": "dft", "known_error": "In our tests on crystals of molecules or rare-gas atoms, HSE06's gap was 2 to 4.6 eV narrower than our G₀W₀'s and 3.8 narrower than one measured band gap, though 0.3 above one edge of absorption."}, "notes": ["HSE06's band edges were sought on its k-mesh, at points where the ground state's bands lie at or near their edges, and where its own levels pointed to a narrower gap. So a place that symmetry doesn't fix is usually taken from those bands, and is only rough.", "Coordinates of k are in the reciprocal axes of the conventional cell."], "caution": "The crystal's structure or ground state is in some doubt; see the notes after the results.", "structure": {"cell": {"a": 7.815, "b": 8.707, "c": 13.185, "alpha": 76.68, "beta": 77.05, "gamma": 63.98}, "sites": [["In", "2i", 0.2397, 0.2233, 0.2531], ["H", "2i", 0.0658, 0.1713, 0.8396], ["H", "2i", 0.0991, 0.2304, 0.9542], ["H", "2i", 0.1039, 0.2463, 0.6427], ["H", "2i", 0.1491, 0.3551, 0.5142], ["H", "2i", 0.1564, 0.8648, 0.903], ["H", "2i", 0.2102, 0.2888, 0.8276], ["H", "2i", 0.1795, 0.8909, 0.0308], ["H", "2i", 0.2005, 0.901, 0.6725], ["H", "2i", 0.2809, 0.7845, 0.565], ["H", "2i", 0.2591, 0.6105, 0.4498], ["H", "2i", 0.3459, 0.1834, 0.5765], ["H", "2i", 0.3386, 0.7614, 0.3585], ["H", "2i", 0.367, 0.7231, 0.9644], ["H", "2i", 0.3622, 0.4999, 0.7903], ["H", "2i", 0.4264, 0.8794, 0.5928], ["H", "2i", 0.4782, 0.7145, 0.1566], ["H", "2i", 0.4917, 0.4578, 0.6075], ["H", "2i", 0.4979, 0.5303, 0.1096], ["C", "2i", 0.1645, 0.1909, 0.877], ["C", "2i", 0.1951, 0.2324, 0.5666], ["C", "2i", 0.2546, 0.8532, 0.9543], ["C", "2i", 0.2817, 0.8916, 0.5936], ["C", "2i", 0.3599, 0.6261, 0.3802], ["C", "2i", 0.5029, 0.5784, 0.1775], ["O", "2i", 0.302, 0.0595, 0.4058], ["O", "2i", 0.3622, 0.3701, 0.3091], ["O", "2i", 0.4546, 0.9498, 0.7825], ["S", "2i", 0.1606, 0.0831, 0.5093], ["S", "2i", 0.3074, 0.5646, 0.2742], ["S", "2i", 0.3728, -0.0061, 0.8948], ["Cl", "2i", 0.082, 0.5867, 0.6658], ["Cl", "2i", 0.1414, 1.0163, 0.2046], ["Cl", "2i", 0.2362, 0.4012, 0.0782]], "relaxed_in": "r²SCAN+rVV10", "starting_structure": "a measured one from the Crystallography Open Database"}, "values": {"band_gap_eV": 5.55, "gap_type": "indirect, but nearly direct", "valence_top_at": "Γ", "conduction_bottom_at": "near k = (0.21, 0.26, 0.24)", "least_direct_gap_eV": 5.58, "least_direct_gap_at": "near k = (0.13, 0.2, 0.24)", "band_gap_with_spin_orbit_eV": 5.55}, "ground_state": {"method": "r²SCAN+rVV10", "program": "dft", "energy_above_hull_meV_per_atom": 110, "band_gap_eV": 4.54, "magnetic_order": "none"}, "notes_on_the_results": {"notes": ["At their nearest, the two edges' k-points lie 0.22 Å⁻¹ apart.", "Spin–orbit coupling doesn't change the gap in r²SCAN on this structure, and so is taken not to change HSE06's.", "The remaining notes are on the crystal's structure and ground state.", "The crystal's relaxation moved far from the starting structure."]}, "run_times": {"this_property": ["HSE06 single point with band energies (68 atoms, 12 k-points, bands at 8 k-points): 63 s on 32 vCPUs (Intel Xeon).", "r²SCAN single point, 2 runs (68 atoms): 7 s (18 k-points) and 18 s (60 k-points) on 16 vCPUs (AMD EPYC).", "r²SCAN single point with band energies, 3 runs (68 atoms, 18 k-points): from 17 s (bands at 59 k-points) to 63 s (bands at 30 k-points) on 16 vCPUs, summing to 1.8 min.", "r²SCAN+SOC single point with band energies (68 atoms, 18 k-points, with a search for the band edges over many further k-points): 28 s on 16 vCPUs (AMD EPYC).", "Together these used 76 vCPU-minutes.", "Of these, the runs added for a study of the band edges with spin–orbit coupling (methods run: r²SCAN, r²SCAN+SOC) used 42 vCPU-minutes.", "A calculation may also rest on runs that weren't added for it."]}}